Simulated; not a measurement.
{"formula": "CoAsO4", "space_group": "C2/m", "property": "band gap", "method": {"name": "HSE06, without phonons or spin–orbit coupling, but for the values that name the coupling", "program": "dft", "known_error": "In our tests on eight compounds of Cr, Fe, Co or Ni without moments, HSE06's gap was always wider than the measured one, by 0.5 to 2.3 eV, about as much as it lay above plain r²SCAN's."}, "notes": ["If this gap lies between the filled and the empty d levels of Co, HSE06 may overstate it, since in pyrite it sets such levels over 1 eV farther apart than GW does (Zhang and Jiang, 2021, Front. Chem. 9, 747972).", "HSE06's band edges were sought on its k-mesh, at points where the ground state's bands lie at or near their edges, and where its own levels pointed to a narrower gap. So a place that symmetry doesn't fix is usually taken from those bands, and is only rough.", "Coordinates of k are in the reciprocal axes of the conventional cell."], "caution": "The crystal's structure or ground state is in some doubt; see the notes after the results.", "structure": {"cell": {"a": 10.242, "b": 2.823, "c": 4.839, "beta": 118.79}, "sites": [["Co", "2a", 0, 0, 0], ["As", "2d", 0, 0.5, 0.5], ["O", "4i", 0.1095, 0, 0.4505], ["O", "4i", 0.3972, 0, 0.0756]], "relaxed_in": "r²SCAN+U+rVV10 (U = 2.3 eV on Co)", "starting_structure": "a calculated one from the Alexandria database"}, "values": {"band_gap_eV": 4.22, "gap_type": "indirect", "valence_top_at": "near k = (1, 0.17, −0.22)", "conduction_bottom_at": "zone-boundary point k = (0, 0, 0.5)", "least_direct_gap_eV": 4.57, "least_direct_gap_at": "near k = (0.45, 0, −0.52)", "band_gap_with_spin_orbit_eV": 4.22}, "ground_state": {"method": "r²SCAN+U+rVV10", "program": "dft", "energy_above_hull_meV_per_atom": 87, "band_gap_eV": 2.83, "magnetic_order": "none"}, "notes_on_the_results": {"notes": ["Spin–orbit coupling doesn't change the gap in r²SCAN on this structure, and so is taken not to change HSE06's.", "The remaining notes are on the crystal's structure and ground state.", "Another structure of this formula, one built by analogy with a form of RhAsO₄, in space group I4_1md, lies 68 meV per atom below the crystal."]}, "run_times": {"this_property": ["HSE06 single point with band energies (6 atoms, 135 k-points, bands at 10 k-points): 9 s on 16 vCPUs (AMD EPYC).", "r²SCAN single point, 2 runs (6 atoms): 5 s (135 k-points) and 7 s (648 k-points) on 4 vCPUs (AMD EPYC).", "r²SCAN single point with band energies, 3 runs (6 atoms, 135 k-points): from 5 s (bands at 39 k-points) to 8 s (bands at 243 k-points) on 4 vCPUs (AMD EPYC), summing to 18 s.", "r²SCAN+SOC single point with band energies (6 atoms, 135 k-points, with a search for the band edges over many further k-points): 7 s on 16 vCPUs (AMD EPYC).", "Together these used 6.3 vCPU-minutes.", "Of these, the runs added for a hybrid functional (methods run: HSE06) used 2.4 vCPU-minutes.", "Of these, the runs added for a study of the band edges with spin–orbit coupling (methods run: r²SCAN, r²SCAN+SOC) used 3.9 vCPU-minutes.", "A calculation may also rest on runs that weren't added for it."]}}